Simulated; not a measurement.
{"formula": "V6AuAl5", "space_group": "Immm", "property": "magnetic ground state among collinear orders", "method": {"name": "r²SCAN", "program": "dft", "known_error": "On metals of V to Ni other than oxides and halides in our tests, it told rightly whether a magnet has a net moment or is an antiferromagnet in 82 of 96, made strong magnets' net moments 14% too large on average, and gave moments to 13 of 22 that have no magnetic order. Its competing phases and elements may have used any of our builds. Put on one zero, their energies agreed within 0.13 meV per atom in nine of ten, but about one magnetic run in fifty ended in another state."}, "notes": ["The moments are spins alone, and a site's is that within a sphere whose radius is about 0.4 of its atom's shortest bond.", "A label such as V1 counts that element's sites, in the structure's order.", "The values with spin–orbit coupling rest on a further run, with no atom moved and the spins started along c. All the others leave it out.", "Plain r²SCAN's moments in the antiferromagnetic metals that we tested were about right where the measured ones are large, but 1 to 2 μB too high where those are about 2 μB or less. Plain r²SCAN also gives moments, small or large, to many metals that have no magnetic order.", "r²SCAN's large moments on V made several metals' volumes over 5% too large in our tests."], "caution": "Some of these results are doubtful; see the notes after them.", "structure": {"cell": {"a": 4.067, "b": 8.146, "c": 10.688}, "sites": [["V", "4g", 0, 0.2685, 0], ["V", "8l", 0, 0.2391, 0.3291], ["Au", "2b", 0, 0.5, 0.5], ["Al", "2c", 0.5, 0.5, 0], ["Al", "4i", 0, 0, 0.1524], ["Al", "4j", 0.5, 0, 0.3252]], "relaxed_in": "r²SCAN", "starting_structure": "a calculated one from the Alexandria database"}, "values": {"magnetic_order": "antiferromagnetic", "kind_of_order_is_decided_in_this_method": true, "net_moment_μB_per_formula_unit": 0.0, "site_moments_μB": {"V1": [1.8, -1.8], "V2": [1.72, -1.72]}, "with_spin_orbit": {"sizes_of_spin_moments_μB": {"V": 1.75}}, "without_it_on_the_same_k_points": {"sizes_of_spin_moments_μB": {"V": 1.75}}, "list_of_orders": [{"order": "the ground state's order (spins opposed in all of the V2–V2 pairs at 2.65 Å, all of the V1–V2 pairs at 2.73 Å and all of the V1–V1 pairs at 3.77 Å)", "energy_meV_per_magnetic_atom": -200}, {"order": "spins opposed in all of the V2–V2 pairs at 2.65 Å, all of the V1–V2 pairs at 2.73 Å and none of the V1–V1 pairs at 3.77 Å (1.3 μB on V)", "energy_meV_per_magnetic_atom": -45}, {"order": "spins opposed in none of the V2–V2 pairs at 2.65 Å, all of the V1–V2 pairs at 2.73 Å and all of the V1–V1 pairs at 3.77 Å (0.6 to 1.1 μB on V)", "energy_meV_per_magnetic_atom": -10.4}, {"order": "no moments", "energy_meV_per_magnetic_atom": 0}]}, "ground_state": {"method": "r²SCAN", "program": "dft", "energy_above_hull_meV_per_atom": 0}, "notes_on_the_results": {"notes": ["By their coarse meshes of k-points, the list's energies can be several meV off.", "Spins are opposed in all of the V2–V2 pairs at 2.65 Å and in all of the V1–V2 pairs at 2.73 Å. The spins form alternating (110) layers, 1.8 Å apart.", "This is the lowest state found from 33 collinear starts. The list's distances and energies, per V, are from rougher runs with fewer k-points, on one structure close to the final one. With the two compared states relaxed and with the full k-points, this state lies 150 meV per V below the state without moments.", "By our own fit to the orders' energies, the couplings compete. So a non-collinear order, which this search leaves out, may be lower."]}}